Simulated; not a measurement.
{"formula": "La5Pb3C", "space_group": "P6_3/mcm", "property": "electric field gradients and quadrupole couplings", "method": {"name": "r²SCAN", "program": "dft", "known_error": "In our tests on 74 crystals, none a known magnet or with a U, 83 quadrupole couplings lay typically 10% from the measured ones, but small ones can be far off, and in four salts with nearly degenerate d orbitals Fe's Mössbauer splittings were mostly 1.6 to 3 times too large."}, "notes": ["The gradients are for atoms at rest. Vzz is the tensor's principal value of largest size. A coupling is the size of eQVzz/h, for the isotope's tabulated quadrupole moment Q (Stone, IAEA, INDC(NDS)-0833, 2021). A site's number counts its element's sites in the structure's order.", "Spin–orbit coupling is left out, which can move the gradients at and beside Pb. In our tests it moved some heavy elements' by next to nothing, and Bi's in Bi₂Se₃ by over half.", "We haven't compared a gradient at Pb with measurement, so the known error doesn't cover it.", "The gradients are those of the magnetic state, whose order, uneven filling of the orbitals or slight distortion can give a site a gradient or an asymmetry that the structure's symmetry forbids. Where it makes a site's atoms differ, the largest is given. An NQR line leaves out the hyperfine field of that order, which would split it."], "caution": "Some of these results are doubtful; see the notes after them.", "values": {"sites": {"La1": {"Vzz_1e21_V_per_m2": 5.03, "asymmetry": 0.0, "Vzz_axis": "along c (towards a neighbouring La)", "isotope": "139La", "quadrupole_coupling_size_MHz": 25.0, "highest_NQR_line_MHz": 5.37}, "La2": {"Vzz_1e21_V_per_m2": -8.31, "asymmetry": 0.85, "Vzz_axis": "at right angles to c", "isotope": "139La", "quadrupole_coupling_size_MHz": 41.4, "highest_NQR_line_MHz": 8.19}, "Pb": {"Vzz_1e21_V_per_m2": 37.6, "asymmetry": 0.45}, "C": {"Vzz_1e21_V_per_m2": -0.81, "asymmetry": 0.0}}}, "structure": {"cell": {"a": 9.601, "c": 7.026}, "sites": [["La", "4d", "1/3", "2/3", 0], ["La", "6g", 0.2109, 0, 0.25], ["Pb", "6g", 0.5869, 0, 0.25], ["C", "2b", 0, 0, 0]], "relaxed_in": "r²SCAN", "starting_structure": "a calculated one from the Materials Project"}, "ground_state": {"method": "r²SCAN", "program": "dft", "energy_above_hull_meV_per_atom": 37, "magnetic_order": "ferromagnetic", "kind_of_order_is_decided_in_this_method": false}, "notes_on_the_results": {"notes": ["At Pb and C, a coarser mesh of k-points may change the gradient by up to a quarter, or by 0.04 × 10²¹ V/m² where it is small.", "Where the asymmetry is near 1, Vzz's sign and axis say little.", "The remaining notes are on the crystal's structure and ground state.", "The magnetic order is undecided, since a rougher run with opposed spins, which are slight within the atomic spheres, ended near or below parallel spins and wasn't followed up. DFT often gives a metal weak moments that the real one lacks, so this one's may not be real.", "Spin–orbit coupling takes the ground state's density of states at the Fermi level from 0.74 to 0.90 per eV per atom. So large a change may come from a sharp peak, and is then unreliable."]}, "run_times": {"this_property": ["r²SCAN single point with electric field gradients, 2 runs (18 atoms, spin-polarised): 40 s (175 k-points) and 73 s (441 k-points) on 16 vCPUs (AMD EPYC)."]}}